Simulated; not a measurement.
{"material": "monolayer PtTe₂ on In(101)", "family": "contacts to monolayer semiconductors", "design": {"channel": "1T-PtTe2", "contact": "In", "face": null}, "system": "monolayer PtTe₂ on In(101)", "channel": "PtTe₂", "contact": "In", "contact_structure": "body-centred tetragonal", "contact_face": "(101)", "method": "One unstrained sheet on a slab of the contact, relaxed in r²SCAN+rVV10 by our DFT code, with 0.1 eV of Gaussian smearing, from a structure that the learned potential PET-MAD had chosen and relaxed. The Fermi level and the electrostatic potential are from r²SCAN+rVV10 single points in our DFT code. The work of separation is from r²SCAN+rVV10 single points on the whole and its two parts, in our DFT code. The free sheet's HSE06 band edges, from our DFT code, with corrections for spin–orbit coupling and the k-mesh from r²SCAN+rVV10 in VASP 6.6.1 (our patched build), are placed by the electrostatic potential at the sheet's innermost atoms. The values are the cells' weighted mean. The sheet can shift the work function even of this contact's underside, so that is taken from a single point on each bare slab, with the contact's atoms left in place, in r²SCAN+rVV10 in our DFT code. The change in the vacuum level is counted from that bare underside too, so it includes any change that the sheet makes by moving the contact's top atoms.", "check_against_measurements": {"summary": "Against published spectra of 18 monolayers on clean conductors (such as those of Bruix et al.), hole barriers were 0.20 eV off (root mean square, and 0.64 at worst), and the change from one channel to another 0.13 eV off, while three monolayer transistors' electron barriers (Xing et al. and Liu et al.) were 0.16 to 0.63 eV under the calculated ones. The change from one contact to another is much less sure: in those spectra it was 0.23 eV off, no better than predicting no change (0.20), and in devices, mostly of thicker flakes that were calculated as one sheet, it was 0.34 eV off against 0.42, a gain that rests on one laboratory's series, with only 5 of 14 large calculated changes measured at half their size or more. One more measured contact gave no result, as its relaxation didn't settle. A later comparison, with one spectrum each of MoSSe, WSSe, PtTe₂, phosphorene, arsenene and PbI₂ (such as that of Sakano et al.), was worse: their hole barriers were 0.38 eV off (0.73 for phosphorene), and a change of channel 0.41 eV, against 0.73 for predicting none. Beyond those, only the dichalcogenides of Mo and W, PtSe₂, InSe and GaSe were compared. The other properties, the metallic compounds and most of the other contacts weren't.", "properties": {"electron barrier": {"bar": "missed, with an error of 0.23 eV in a change of contact in spectra, against 0.20 for predicting no change, though it met the bar in devices and, over all the spectra, for a change of channel", "least_change_taken_as_resolved": "0.45 eV"}, "hole barrier": {"bar": "missed, with an error of 0.23 eV in a change of contact in spectra, against 0.20 for predicting no change, though it met the bar in devices and, over all the spectra, for a change of channel", "least_change_taken_as_resolved": "0.45 eV"}}, "failed": {"a barrier's change between two contacts, against spectra": "an error in a change of 0.23 eV, against a bar of 0.40 and 0.20 for predicting no change, though it beat that against devices"}}, "limits": "This is an ideal, clean and static contact to an undoped sheet, unlike a metal that is evaporated straight onto one. The free sheet's edges are moved rigidly, which leaves out the contact's screening of the gap and the mixing of their states. Barriers read from transistors can be far lower. Only pure Fe, Co and Ni have spin, and no charge density wave is looked for, though a contact's free top layer can relax into one. A thin slab's work function and the change in its vacuum level swing with its thickness, and the sheet can settle differently on each slab. Here the two slabs' changes are 0.24 eV apart (6.1% of the work function).", "definitions": "The electron barrier is the sheet's conduction edge less the Fermi level, and the hole barrier the Fermi level less its valence edge. The spacing is between the two facing planes of atoms. The work of separation parts the two without letting either relax.", "free_sheet": {"structure": "1T", "lattice_A": [3.959, 3.959], "ionisation_energy_eV": 4.578, "electron_affinity_eV": 3.926}, "values": {"electron_barrier_eV": null, "hole_barrier_eV": null, "work_function_of_slab_underside_eV": 3.912, "vacuum_level_change_on_adding_sheet_eV": 0.534, "rigid_work_of_separation_J_per_m2": 0.595, "spacing_between_outer_planes_A": 2.97}, "cells": [{"contact_thickness": "4 planes", "contact_strains": [0.0372, -0.0371], "area_A2": 95.0, "weight": 0.5, "values": {"electron_barrier_eV": null, "hole_barrier_eV": null, "work_function_of_slab_underside_eV": 3.806, "vacuum_level_change_on_adding_sheet_eV": 0.654, "rigid_work_of_separation_J_per_m2": 0.596, "spacing_between_outer_planes_A": 2.998}, "largest_force_eV_per_A": 0.017, "structure_from_learned_potential": {"cell_A": [[0.0, 6.856, 0.0], [-13.855, -3.428, 0.0], [0.0, 0.0, 28.001]], "symbols": ["Te", "Pt", "Te", "Te", "Pt", "Te", "Te", "Pt", "Te", "Te", "Pt", "Te", "Te", "Pt", "Te", "Te", "Pt", "Te", "Te", "Pt", "Te", "In", "In", "In", "In", "In", "In", "In", "In", "In", "In", "In", "In", "In", "In", "In", "In", "In", "In", "In", "In", "In", "In", "In", "In", "In", "In", "In", "In", "In", "In", "In", "In", "In", "In", "In", "In", "In", "In", "In", "In"], "positions_A": [[-17.159, 2.919, 20.991], [-17.156, 5.197, 19.547], [-15.168, 4.045, 18.105], [-13.194, 2.92, 20.982], [-13.202, 5.201, 19.547], [-11.209, 4.077, 18.097], [-15.183, 6.333, 20.99], [-15.186, 8.627, 19.563], [-13.221, 7.483, 18.137], [-9.249, 2.904, 20.996], [-9.24, 5.194, 19.573], [-7.273, 4.054, 18.134], [-11.229, 6.345, 20.99], [-11.221, 8.632, 19.542], [-9.23, 7.467, 18.132], [-5.282, 2.915, 20.989], [-5.282, 5.209, 19.556], [-3.304, 4.068, 18.118], [-7.257, 6.339, 21.002], [-7.269, 8.621, 19.561], [-5.289, 7.485, 18.122], [0.065, 0.122, 15.156], [0.034, 3.567, 15.138], [-2.703, 1.531, 15.117], [-5.499, -0.517, 15.15], [-2.711, 5.006, 15.172], [-5.449, 2.908, 15.175], [-8.261, 0.848, 15.147], [-11.011, -1.156, 15.214], [-8.253, 4.261, 15.139], [-11.02, 2.24, 15.136], [-13.042, -1.819, 12.38], [-13.042, 1.61, 12.38], [-1.958, 2.981, 12.38], [-4.729, 0.924, 12.38], [-1.958, -0.447, 12.38], [-4.729, 4.352, 12.38], [-7.5, 2.295, 12.38], [-10.271, 0.238, 12.38], [-7.5, -1.133, 12.38], [-10.271, 3.666, 12.38], [-12.229, -0.209, 9.71], [-12.229, 3.219, 9.71], [-1.145, 4.59, 9.71], [-3.916, 2.533, 9.71], [-1.145, 1.162, 9.71], [-3.916, -0.895, 9.71], [-6.687, 3.905, 9.71], [-9.458, 1.848, 9.71], [-6.687, 0.476, 9.71], [-9.458, -1.58, 9.71], [-11.416, 1.4, 7.0], [-11.416, -2.028, 7.0], [-0.332, 6.2, 7.0], [-3.103, 4.143, 7.0], [-0.332, 2.772, 7.0], [-3.103, 0.715, 7.0], [-5.874, -1.342, 7.0], [-8.645, 3.457, 7.0], [-5.874, 2.086, 7.0], [-8.645, 0.029, 7.0]]}, "structure_after_dft": {"cell_A": [[0.0, 6.856, 0.0], [-13.855, -3.428, 0.0], [0.0, 0.0, 28.001]], "symbols": ["Te", "Pt", "Te", "Te", "Pt", "Te", "Te", "Pt", "Te", "Te", "Pt", "Te", "Te", "Pt", "Te", "Te", "Pt", "Te", "Te", "Pt", "Te", "In", "In", "In", "In", "In", "In", "In", "In", "In", "In", "In", "In", "In", "In", "In", "In", "In", "In", "In", "In", "In", "In", "In", "In", "In", "In", "In", "In", "In", "In", "In", "In", "In", "In", "In", "In", "In", "In", "In", "In"], "positions_A": [[-17.131, 2.933, 20.921], [-17.13, 5.213, 19.511], [-15.146, 4.063, 18.083], [-13.172, 2.939, 20.913], [-13.174, 5.219, 19.494], [-11.187, 4.085, 18.076], [-15.148, 6.354, 20.919], [-15.155, 8.643, 19.509], [-13.178, 7.507, 18.096], [-9.213, 2.926, 20.922], [-9.212, 5.21, 19.517], [-7.236, 4.072, 18.09], [-11.2, 6.351, 20.925], [-11.196, 8.644, 19.515], [-9.219, 7.485, 18.103], [-5.266, 2.932, 20.915], [-5.256, 5.227, 19.505], [-3.284, 4.076, 18.099], [-7.228, 6.36, 20.916], [-7.24, 8.64, 19.496], [-5.25, 7.514, 18.076], [0.074, 0.051, 15.138], [-0.03, 3.362, 15.048], [-2.794, 1.395, 14.976], [-5.521, -0.707, 15.048], [-2.655, 4.954, 15.111], [-5.474, 2.878, 15.242], [-8.182, 0.803, 15.093], [-10.992, -1.131, 15.222], [-8.352, 4.133, 15.021], [-11.048, 2.112, 15.007], [-13.042, -1.819, 12.384], [-13.042, 1.61, 12.384], [-1.958, 2.981, 12.384], [-4.729, 0.924, 12.384], [-1.958, -0.447, 12.384], [-4.729, 4.352, 12.384], [-7.5, 2.295, 12.384], [-10.271, 0.238, 12.384], [-7.5, -1.133, 12.384], [-10.271, 3.666, 12.384], [-12.229, -0.209, 9.781], [-12.229, 3.219, 9.781], [-1.145, 4.59, 9.781], [-3.916, 2.533, 9.781], [-1.145, 1.162, 9.781], [-3.916, -0.895, 9.781], [-6.687, 3.905, 9.781], [-9.458, 1.848, 9.781], [-6.687, 0.476, 9.781], [-9.458, -1.58, 9.781], [-11.416, 1.4, 7.141], [-11.416, -2.028, 7.141], [-0.332, 6.2, 7.141], [-3.103, 4.143, 7.141], [-0.332, 2.772, 7.141], [-3.103, 0.715, 7.141], [-5.874, -1.342, 7.141], [-8.645, 3.457, 7.141], [-5.874, 2.086, 7.141], [-8.645, 0.029, 7.141]]}}, {"contact_thickness": "5 planes", "contact_strains": [0.0372, -0.0371], "area_A2": 95.0, "weight": 0.5, "values": {"electron_barrier_eV": null, "hole_barrier_eV": null, "work_function_of_slab_underside_eV": 4.018, "vacuum_level_change_on_adding_sheet_eV": 0.415, "rigid_work_of_separation_J_per_m2": 0.594, "spacing_between_outer_planes_A": 2.942}, "largest_force_eV_per_A": 0.026, "structure_from_learned_potential": {"cell_A": [[0.0, 6.856, 0.0], [-13.855, -3.428, 0.0], [0.0, 0.0, 30.714]], "symbols": ["Te", "Pt", "Te", "Te", "Pt", "Te", "Te", "Pt", "Te", "Te", "Pt", "Te", "Te", "Pt", "Te", "Te", "Pt", "Te", "Te", "Pt", "Te", "In", "In", "In", "In", "In", "In", "In", "In", "In", "In", "In", "In", "In", "In", "In", "In", "In", "In", "In", "In", "In", "In", "In", "In", "In", "In", "In", "In", "In", "In", "In", "In", "In", "In", "In", "In", "In", "In", "In", "In", "In", "In", "In", "In", "In", "In", "In", "In", "In", "In"], "positions_A": [[-15.533, 3.488, 23.714], [-15.542, 5.771, 22.275], [-13.561, 4.633, 20.84], [-11.575, 3.498, 23.707], [-11.575, 5.776, 22.264], [-9.585, 4.624, 20.82], [-13.559, 6.923, 23.704], [-13.556, 9.215, 22.273], [-11.579, 8.076, 20.838], [-7.612, 3.498, 23.695], [-7.62, 5.78, 22.261], [-5.63, 4.655, 20.807], [-9.601, 6.912, 23.704], [-9.603, 9.205, 22.277], [-7.638, 8.062, 20.85], [-3.665, 3.485, 23.708], [-3.657, 5.77, 22.281], [-1.686, 4.63, 20.839], [-5.644, 6.922, 23.702], [-5.639, 9.212, 22.258], [-3.648, 8.048, 20.85], [0.008, 0.11, 17.866], [0.077, 3.536, 17.9], [-2.745, 1.488, 17.862], [-5.477, -0.497, 17.946], [-2.737, 4.883, 17.852], [-5.499, 2.892, 17.866], [-8.311, 0.751, 17.848], [-11.037, -1.255, 17.84], [-8.271, 4.169, 17.872], [-11.048, 2.232, 17.897], [-13.042, -1.819, 15.108], [-13.042, 1.61, 15.108], [-1.958, 2.981, 15.108], [-4.729, 0.924, 15.108], [-1.958, -0.447, 15.108], [-4.729, 4.352, 15.108], [-7.5, 2.295, 15.108], [-10.271, 0.238, 15.108], [-7.5, -1.133, 15.108], [-10.271, 3.666, 15.108], [-12.229, -0.209, 12.398], [-12.229, 3.219, 12.398], [-1.145, 4.59, 12.398], [-3.916, 2.533, 12.398], [-1.145, 1.162, 12.398], [-3.916, -0.895, 12.398], [-6.687, 3.905, 12.398], [-9.458, 1.848, 12.398], [-6.687, 0.476, 12.398], [-9.458, -1.58, 12.398], [-11.416, 1.4, 9.723], [-11.416, -2.028, 9.723], [-0.332, 6.2, 9.723], [-3.103, 4.143, 9.723], [-0.332, 2.772, 9.723], [-3.103, 0.715, 9.723], [-5.874, -1.342, 9.723], [-8.645, 3.457, 9.723], [-5.874, 2.086, 9.723], [-8.645, 0.029, 9.723], [-10.603, 3.01, 7.0], [-10.603, -0.418, 7.0], [-13.374, -2.475, 7.0], [-2.29, 5.752, 7.0], [-13.374, 0.953, 7.0], [-2.29, 2.324, 7.0], [-5.061, 0.267, 7.0], [-7.832, -1.79, 7.0], [-5.061, 3.696, 7.0], [-7.832, 1.639, 7.0]]}, "structure_after_dft": {"cell_A": [[0.0, 6.856, 0.0], [-13.855, -3.428, 0.0], [0.0, 0.0, 30.714]], "symbols": ["Te", "Pt", "Te", "Te", "Pt", "Te", "Te", "Pt", "Te", "Te", "Pt", "Te", "Te", "Pt", "Te", "Te", "Pt", "Te", "Te", "Pt", "Te", "In", "In", "In", "In", "In", "In", "In", "In", "In", "In", "In", "In", "In", "In", "In", "In", "In", "In", "In", "In", "In", "In", "In", "In", "In", "In", "In", "In", "In", "In", "In", "In", "In", "In", "In", "In", "In", "In", "In", "In", "In", "In", "In", "In", "In", "In", "In", "In", "In", "In"], "positions_A": [[-15.532, 3.489, 23.539], [-15.541, 5.769, 22.115], [-13.55, 4.64, 20.703], [-11.575, 3.488, 23.544], [-11.572, 5.772, 22.135], [-9.589, 4.621, 20.7], [-13.568, 6.922, 23.533], [-13.557, 9.214, 22.124], [-11.585, 8.062, 20.715], [-7.616, 3.496, 23.531], [-7.618, 5.776, 22.113], [-5.63, 4.648, 20.69], [-9.593, 6.913, 23.542], [-9.602, 9.201, 22.131], [-7.628, 8.064, 20.723], [-3.654, 3.486, 23.537], [-3.656, 5.77, 22.134], [-1.678, 4.631, 20.702], [-5.646, 6.909, 23.543], [-5.637, 9.207, 22.131], [-3.666, 8.043, 20.716], [0.065, 0.027, 17.714], [0.094, 3.598, 17.928], [-2.604, 1.535, 17.742], [-5.408, -0.429, 17.925], [-2.769, 4.879, 17.678], [-5.475, 2.834, 17.701], [-8.288, 0.688, 17.702], [-11.059, -1.289, 17.682], [-8.209, 4.222, 17.792], [-10.924, 2.243, 17.786], [-13.042, -1.819, 15.058], [-13.042, 1.61, 15.058], [-1.958, 2.981, 15.058], [-4.729, 0.924, 15.058], [-1.958, -0.447, 15.058], [-4.729, 4.352, 15.058], [-7.5, 2.295, 15.058], [-10.271, 0.238, 15.058], [-7.5, -1.133, 15.058], [-10.271, 3.666, 15.058], [-12.229, -0.209, 12.452], [-12.229, 3.219, 12.452], [-1.145, 4.59, 12.452], [-3.916, 2.533, 12.452], [-1.145, 1.162, 12.452], [-3.916, -0.895, 12.452], [-6.687, 3.905, 12.452], [-9.458, 1.848, 12.452], [-6.687, 0.476, 12.452], [-9.458, -1.58, 12.452], [-11.416, 1.4, 9.878], [-11.416, -2.028, 9.878], [-0.332, 6.2, 9.878], [-3.103, 4.143, 9.878], [-0.332, 2.772, 9.878], [-3.103, 0.715, 9.878], [-5.874, -1.342, 9.878], [-8.645, 3.457, 9.878], [-5.874, 2.086, 9.878], [-8.645, 0.029, 9.878], [-10.603, 3.01, 7.251], [-10.603, -0.418, 7.251], [-13.374, -2.475, 7.251], [-2.29, 5.752, 7.251], [-13.374, 0.953, 7.251], [-2.29, 2.324, 7.251], [-5.061, 0.267, 7.251], [-7.832, -1.79, 7.251], [-5.061, 3.696, 7.251], [-7.832, 1.639, 7.251]]}}], "notes_on_the_results": {"why_null": "Values of electron_barrier_eV and hole_barrier_eV that aren't known to be sound are left out."}, "run_times": ["starting structure from the learned potential PET-MAD, 2 runs (61 to 71 atoms): 31 to 41 s each on 16 vCPUs (AMD EPYC, Intel Xeon).", "r²SCAN+rVV10 relaxation in our DFT code, 2 runs (61 to 71 atoms): 544 to 886 s each on 16 vCPUs (AMD EPYC, Intel Xeon).", "r²SCAN+rVV10 single point in our DFT code (61 atoms): 150 s on 16 vCPUs (AMD EPYC).", "r²SCAN+rVV10 single points on the whole and its two parts in our DFT code, 2 runs (61 to 71 atoms): 148 to 550 s each on 16 vCPUs (AMD EPYC, Intel Xeon).", "r²SCAN+rVV10 single point in our DFT code (71 atoms): 136 s on 60 vCPUs (Intel Xeon).", "single point in r²SCAN+rVV10, in our DFT code (40 atoms): 88 s on 8 vCPUs (AMD EPYC).", "single point in r²SCAN+rVV10, in our DFT code (50 atoms): 119 s on 16 vCPUs (Intel Xeon)."]}